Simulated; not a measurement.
{"formula": "LiSrLa3FeO8", "space_group": "Amm2", "property": "effective masses", "method": {"name": "r²SCAN+U without spin–orbit coupling or phonons, as the bare bands' conductivity masses, averaged over each edge's carriers at 300 K", "program": "The DFT code and BoltzTraP2 26.3.1"}, "notes": ["A carrier's mass is the harmonic mean over directions.", "The distance to the next band is the least at one k-point, among the states within 0.1 eV of the edge.", "The masses are averaged over magnetic domains.", "The moments are held in their order, which a real crystal may have lost at 300 K. Another order, even of nearly the same energy, can halve or double a heavy mass.", "Values are capped at 50 mₑ. A heavier mass is only rough, and the interpolation's noise can make it far too light.", "These masses can depend strongly on the U, and with the same U two codes differed by a quarter in one of our tests. Real carriers in such a crystal may hop as small polarons, which are left out.", "The remaining notes are on the crystal's structure and ground state.", "In our tests on oxides, the gap in r²SCAN with a U missed measured ones by 0.5 eV on average, and was about as often too wide as too narrow.", "r²SCAN+U can choose the wrong magnetic order, or give one to a crystal that really has none."], "caution": "Some of these results are doubtful; see the notes after them.", "structure": {"cell": {"a": 5.321, "b": 5.32, "c": 12.962}, "sites": [["Li", "2a", 0, 0, 0], ["Sr", "2b", 0.5, 0, 0.1295], ["La", "2a", 0, 0, 0.3465], ["La", "2a", 0, 0, 0.6282], ["La", "2b", 0.5, 0, 0.8504], ["Fe", "2b", 0.5, 0, 0.4877], ["O", "2a", 0, 0, 0.1673], ["O", "2a", 0, 0, 0.8075], ["O", "2b", 0.5, 0, 0.3211], ["O", "2b", 0.5, 0, 0.6641], ["O", "8f", 0.2568, 0.2408, 0.4861]], "relaxed_in": "r²SCAN+U (U = 2.5 eV on Fe)", "starting_structure": "a calculated one from the Materials Project"}, "values": {"electron_mass_mₑ": 49, "electron_masses_by_direction_mₑ": {"along b": 33, "along a": 36, "along c": "over 50"}, "electron_density_of_states_mass_mₑ": 16, "effective_density_of_conduction_states_at_300_K_per_cm3": 1.5e+21, "distance_to_the_next_conduction_band_of_its_spin_eV": 0.37, "hole_mass_mₑ": 5.1, "hole_masses_by_direction_mₑ": {"along c": 3.1, "along b": 5.6, "along a": 11}, "hole_density_of_states_mass_mₑ": 6.2, "effective_density_of_valence_states_at_300_K_per_cm3": 3.9e+20, "distance_to_the_next_valence_band_of_its_spin_eV": 0.12}, "ground_state": {"method": "r²SCAN+U", "program": "dft", "energy_above_hull_meV_per_atom": 0, "magnetic_order": "antiferromagnetic"}, "notes_on_the_results": {"notes": ["Electrons: 32.7 mₑ along b, 36.3 along a and 270 along c, with a harmonic mean of 48.5. Their density-of-states mass, with all bands and valleys, is 15.6 mₑ. At the edge's own wavevector, the next band of its spin lies 0.43 eV higher. Among the states within 0.1 eV of the edge, that vertical distance falls to about 0.37 eV.", "The magnetic cell is twice as large as the crystal's primitive cell. That folds the bands, so the next band can be the same one, brought from another wavevector."], "on_the_method": {"known_error": "We have no test on magnets or on bands as narrow as its electrons' and holes', whose masses depend strongly on the functional and the U, and whose real carriers often hop as small polarons."}}, "run_times": {"this_property": ["r²SCAN+U single point with band energies, 5 runs (28 atoms, 150 k-points, spin-polarised): from 48 s (bands at 44 k-points) to 6.8 min (bands at 320 k-points) on 16 vCPUs, summing to 15 min.", "BoltzTraP2, band interpolation and Boltzmann transport (28 atoms, 14 bands, 302 irreducible k-points): 8 s on 4 vCPUs (AMD EPYC).", "Together these used 3.9 vCPU-hours."]}}